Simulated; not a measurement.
{"formula": "Ca3Ni6Sb5", "space_group": "Pmmn", "property": "orbital make-up of the electronic states", "method": {"name": "r²SCAN, with Löwdin's projections of the states", "program": "our DFT code", "known_error": "In our tests on 61 crystals, our DFT code and VASP agreed within 0.05 eV on a centre and 1 point on a share nine times in ten, but another choice of orbitals often changes a share by 10 to 60% of itself, and typically moves a centre by 0.1 eV, or by 0.3 for an early metal's d and 0.7 for a metal's p."}, "notes": ["Our DFT code projects the states on free atoms' orbitals, made orthogonal by Löwdin's method, and our own script averages over energy, so counts and shares are approximate.", "A shell's centre is the mean energy of the middle 80% of its filled states, over all its element's atoms, and its marks are the means around their 10% and 90% points. Its count includes its share of the bonds, so a formally empty shell has one too.", "Energies are from the Fermi level, and states are counted down to −12 eV, or −17 for Sb 5s and Sb 5p. A shell may have gaps between its marks, so its centre is a mean and needn't be a level. Weight in a distant band can pull a mark far out, and the centre too.", "Densities of states are of both spins, and are converged to about 5%, except beside narrow peaks and in dips. Those at the Fermi level are averaged over about 0.1 eV, so beside a steep edge they take in its tail.", "The rest of the states lies in shells that aren't named, such as most elements' outer s, or in no orbital, as between the atoms. Most metals' empty p shells aren't projected on, so their neighbours' counts and shares take in part of that weight.", "The empty d shell of Ca is projected on for the shares, and not for the counts.", "The d shell of Ca is wide enough to take in part of the neighbours' states, so its weight at the Fermi level can be too high.", "These states are calculated without spin–orbit coupling, which would split Sb 5p."], "structure": {"origin_choice": 2, "cell": {"a": 4.195, "b": 12.578, "c": 10.199}, "sites": [["Ca", "2a", 0.25, 0.25, 0.2463], ["Ca", "4e", 0.25, 0.5833, 0.2535], ["Ni", "2b", 0.25, 0.75, -0.0064], ["Ni", "2b", 0.25, 0.75, 0.5065], ["Ni", "4e", 0.25, 0.0818, 1.0037], ["Ni", "4e", 0.25, 0.57, 0.6148], ["Sb", "2a", 0.25, 0.25, 0.8709], ["Sb", "4e", 0.25, 0.1192, 0.5116], ["Sb", "4e", 0.25, 0.5809, 0.8611]], "relaxed_in": "r²SCAN", "starting_structure": "a calculated one from the Alexandria database"}, "values": {"filled_shells": {"Ni 3d": {"electrons_per_atom": 9.0, "centre_eV": -1.77, "lower_mark_eV": -3.3, "upper_mark_eV": -0.7}, "Sb 5s": {"electrons_per_atom": 1.7, "centre_eV": -10.05, "lower_mark_eV": -11.2, "upper_mark_eV": -6.0}, "Sb 5p": {"electrons_per_atom": 4.0, "centre_eV": -3.55, "lower_mark_eV": -5.4, "upper_mark_eV": -0.9}}, "states_at_the_fermi_level_per_eV_per_atom": 0.59, "mean_states_per_eV_per_atom_in_ranges_from_the_fermi_level": {"−1.5 to 0 eV": 1.18, "−0.3 to 0 eV": 0.63, "0 to 0.3 eV": 0.56, "0 to 1.5 eV": 0.39}, "shares_at_the_fermi_level_percent": {"Ni 3d": 52, "Sb 5p": 28, "Ca 3d": 12, "Sb 5s": 2, "the rest": 7}, "states_at_the_fermi_level_per_eV_per_atom_of_its_element": {"Ca 3d": 0.32, "Ni 3d": 0.72, "Sb 5s": 0.026, "Sb 5p": 0.45}}, "ground_state": {"method": "r²SCAN", "program": "our DFT code", "energy_above_hull_meV_per_atom": 7, "magnetic_order": "none"}, "notes_on_the_results": {"notes": ["Within 1.5 eV of the Fermi level the density of states, per eV and atom and averaged over about 0.1 eV, is highest (2.79) at the lower end of that range. Within 1.5 eV of the Fermi level it is lowest (0.28) at +0.75 eV."]}, "run_times": {"this_property": ["Our DFT code, r²SCAN single point with density of states, 2 runs (28 atoms, 108 k-points, 672-point k-mesh for the density of states): 93 s to 5.4 min each on 16 vCPUs.", "Of these, the runs added for the analysis of the shells (methods run: r²SCAN) used 87 vCPU-minutes.", "Of these, the runs added for the analysis of the Fermi level (methods run: r²SCAN) used 25 vCPU-minutes.", "A calculation may also rest on runs that weren't added for it."]}}